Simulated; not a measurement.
{"formula": "AgMoO2(AsO4)", "space_group": "P2_12_12_1", "property": "orbital make-up of the electronic states", "method": {"name": "r²SCAN, with Löwdin's projections of the states", "program": "our DFT code", "known_error": "In our tests on 61 crystals, our DFT code and VASP agreed within 0.05 eV on a centre and 1 point on a share nine times in ten, but another choice of orbitals often changes a share by 10 to 60% of itself, and typically moves a centre by 0.1 eV, or by 0.3 for an early metal's d and 0.7 for a metal's p."}, "notes": ["Our DFT code projects the states on free atoms' orbitals, made orthogonal by Löwdin's method, and our own script averages over energy, so counts and shares are approximate.", "A shell's centre is the mean energy of the middle 80% of its filled states, over all its element's atoms, and its marks are the means around their 10% and 90% points. Its count includes its share of the bonds, so a formally empty shell has one too.", "What a shell has below the lowest energy that is counted, as in the 2s bands of N, O and F, is left out, so its count can be short.", "Energies are from the valence-band top, and states are counted down to −12 eV, or −17 for As 4s. A shell may have gaps between its marks, so its centre is a mean and needn't be a level. Weight in a distant band can pull a mark far out, and the centre too.", "The shares of the highest filled and the lowest empty state are means over any states that are degenerate with them. Those within 0.3 eV can differ, since a flatter band nearby can outweigh that state.", "The rest of the states lies in shells that aren't named, such as most elements' outer s, or in no orbital, as between the atoms. Most metals' empty p shells aren't projected on, so their neighbours' counts and shares take in part of that weight.", "The remaining notes are on the crystal's structure and ground state.", "r²SCAN puts Cu's and Ag's filled d levels too high, so such a compound's gap is typically 0.8 to 1.5 eV too narrow, and can close."], "values": {"filled_shells": {"Ag 4d": {"electrons_per_atom": 9.9, "centre_eV": -0.89, "lower_mark_eV": -2.7, "upper_mark_eV": -0.1}, "Mo 4d": {"electrons_per_atom": 3.4, "centre_eV": -4.71, "lower_mark_eV": -6.5, "upper_mark_eV": -2.2}, "As 4s": {"electrons_per_atom": 0.5, "centre_eV": -9.24, "lower_mark_eV": -9.6, "upper_mark_eV": -6.9}, "As 4p": {"electrons_per_atom": 1.1, "centre_eV": -5.4, "lower_mark_eV": -6.5, "upper_mark_eV": -2.8}, "O 2p": {"electrons_per_atom": 4.8, "centre_eV": -3.12, "lower_mark_eV": -6.2, "upper_mark_eV": -1.0}}, "shares_within_0.3_eV_of_the_valence_band_top_percent": {"Ag 4d": 64, "O 2p": 30, "Mo 4d": 3, "the rest": 3}, "shares_within_0.3_eV_of_the_conduction_band_bottom_percent": {"Mo 4d": 57, "O 2p": 26, "As 4s": 4, "As 4p": 1, "Ag 4d": 1, "the rest": 11}, "shares_of_the_highest_filled_state_percent": {"Ag 4d": 65, "O 2p": 30, "Mo 4d": 1, "the rest": 3}, "shares_of_the_lowest_empty_state_percent": {"Mo 4d": 55, "O 2p": 23, "As 4s": 6, "Ag 4d": 1, "the rest": 15}}, "structure": {"cell": {"a": 6.547, "b": 7.496, "c": 10.044}, "sites": [["Ag", "4a", 0.0154, 0.1457, 0.0059], ["Mo", "4a", 0.2376, 0.7036, 0.8191], ["As", "4a", 0.2444, 0.7084, 0.1606], ["O", "4a", 0.0374, 0.8436, 0.1665], ["O", "4a", 0.0541, 0.1483, 0.6681], ["O", "4a", 0.2294, 0.9114, 0.8887], ["O", "4a", 0.2484, 0.4106, 0.5199], ["O", "4a", 0.2487, 0.5826, 0.2985], ["O", "4a", 0.2405, 0.7483, 0.6491]], "relaxed_in": "r²SCAN", "starting_structure": "a calculated one from the Alexandria database"}, "ground_state": {"method": "r²SCAN", "program": "our DFT code", "energy_above_hull_meV_per_atom": 0, "magnetic_order": "none"}, "run_times": {"this_property": ["Our DFT code, r²SCAN single point with density of states (36 atoms, 48 k-points, 432-point k-mesh for the density of states): 3.1 min on 16 vCPUs (AMD EPYC)."]}}